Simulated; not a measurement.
{"formula": "Na4OIBr", "space_group": "I4mm", "property": "electric field gradients and quadrupole couplings", "method": {"name": "r²SCAN", "program": "dft", "known_error": "In our tests on 74 crystals, 83 quadrupole couplings of various elements lay typically 10% from the measured ones, and within 25% four times in five, though small ones can be far off."}, "notes": ["The gradients are for atoms at rest. Vzz is the tensor's principal value of largest size. A coupling is the size of eQVzz/h, for the isotope's tabulated quadrupole moment Q (Stone, IAEA, INDC(NDS)-0833, 2021). A site's number counts its element's sites in the structure's order.", "Spin–orbit coupling is left out, which can move the gradients at and beside I. In our tests it moved some heavy elements' by next to nothing, and Bi's in Bi₂Se₃ by over half.", "The remaining notes are on the crystal's structure and ground state.", "The gap in r²SCAN is typically 20 to 30% too narrow, by our tests."], "values": {"sites": {"Na1": {"Vzz_1e21_V_per_m2": -2.51, "asymmetry": 0.0, "isotope": "23Na", "quadrupole_coupling_size_MHz": 6.31, "highest_NQR_line_MHz": 3.15}, "Na2": {"Vzz_1e21_V_per_m2": -1.87, "asymmetry": 0.0, "isotope": "23Na", "quadrupole_coupling_size_MHz": 4.7, "highest_NQR_line_MHz": 2.35}, "Na3": {"Vzz_1e21_V_per_m2": -4.25, "asymmetry": 0.0, "isotope": "23Na", "quadrupole_coupling_size_MHz": 10.7, "highest_NQR_line_MHz": 5.35}, "O": {"Vzz_1e21_V_per_m2": 0.21, "asymmetry": 0.0, "isotope": "17O", "quadrupole_coupling_size_MHz": 0.128, "highest_NQR_line_MHz": 0.038}, "I": {"Vzz_1e21_V_per_m2": 0.64, "asymmetry": 0.0, "isotope": "127I", "quadrupole_coupling_size_MHz": 10.6, "highest_NQR_line_MHz": 3.19}, "Br": {"Vzz_1e21_V_per_m2": -0.69, "asymmetry": 0.0, "Vzz_axis": "along c (towards a neighbouring Na)", "isotope": "79Br", "quadrupole_coupling_size_MHz": 5.15, "highest_NQR_line_MHz": 2.58}}}, "structure": {"cell": {"a": 4.565, "c": 15.455}, "sites": [["Na", "2a", 0, 0, 0], ["Na", "2a", 0, 0, 0.2927], ["Na", "4b", 0, 0.5, 0.1418], ["O", "2a", 0, 0, 0.1451], ["I", "2a", 0, 0, 0.8001], ["Br", "2a", 0, 0, 0.4992]], "relaxed_in": "r²SCAN", "starting_structure": "a calculated one from the Open Quantum Materials Database"}, "ground_state": {"method": "r²SCAN", "program": "dft", "energy_above_hull_meV_per_atom": 7, "magnetic_order": "none"}, "notes_on_the_results": {"notes": ["By Löwdin's projections, Br's p orbital along the axis of Vzz holds 1.91 electrons, and the two across it 1.91 each on average. These counts move charge from anions to cations, so they compare only between sites with like neighbours, and to about 0.03 electron. In our tests an imbalance of under 0.2 electron followed the gradient poorly."]}, "run_times": {"this_property": ["r²SCAN single point with electric field gradients (7 atoms, 243 k-points): 16 s on 4 vCPUs (Intel Xeon).", "r²SCAN single point (7 atoms, 243 k-points): 18 s on 4 vCPUs (Intel Xeon).", "Together these used 2.3 vCPU-minutes."]}}